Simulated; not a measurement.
{"formula": "K2SrCdSb2", "space_group": "Pmc2_1", "property": "Seebeck coefficient against doping and temperature", "of": {"carriers": "holes"}, "method": {"name": "Boltzmann equation at a constant relaxation time, on HSE06's bands with spin–orbit coupling, as our own script fitted them to its levels and r²SCAN's", "program": "The DFT code and BoltzTraP2 26.3.1", "known_error": "In our tests on 16 doped crystals with gaps under 1 eV in r²SCAN, it missed 66 measured coefficients by 20 μV/K in the median, and nine in ten by under 70. Our checks add no k-points between the lines that a note describes, so a value can occasionally be off by several times what they show, above all where many bands cross near an edge, as in a supercell."}, "notes": ["Each mass is that of one parabolic band with as many holes and the same conductivity or Seebeck coefficient. Those are of the holes alone, and count the undoped crystal's own among them.", "The values without an axis are for grains of all orientations side by side.", "While one sign of carrier conducts, the coefficient depends on how the relaxation time changes with energy, and not on its length. The second set of values has scattering in proportion to the density of states, which in doped crystals missed measurements by more, nearly always falling short, and sometimes had the wrong sign.", "The highest power factor is sought among the dopings of 10¹⁷ to 10²¹ per cm³ that give the coefficient the carriers' own sign, and leave the Fermi level within 0.5 eV of the gap.", "Doping only moves the Fermi level in the static crystal's bands, which is crude at 10²¹ per cm³. Phonon drag and polarons are left out, and whether the crystal can be so doped or so heated isn't calculated.", "The remaining notes are on the crystal's structure and ground state.", "Without spin–orbit coupling, a narrow gap in r²SCAN+rVV10 of a compound of Sb, Te, Hg or Tl can be too wide as well as too narrow.", "With spin–orbit coupling a gap in r²SCAN+rVV10 is usually too narrow, so it needn't be nearer the real one than the gap without."], "caution": "Some of these results are doubtful; see the notes after them.", "structure": {"cell": {"a": 4.942, "b": 9.827, "c": 8.185}, "sites": [["K", "2a", 0, 0.1616, 0], ["K", "2b", 0.5, 0.0761, 0.3141], ["Sr", "2a", 0, 0.4544, 0.343], ["Cd", "2b", 0.5, 0.3241, 0.6884], ["Sb", "2a", 0, 0.1844, 0.5904], ["Sb", "2b", 0.5, 0.3898, 0.0576]], "relaxed_in": "r²SCAN+rVV10", "starting_structure": "a calculated one from the Materials Project"}, "values": {"net_doping_per_cm3": [1e+18, 1e+19, 1e+20, 1e+21], "seebeck_coefficient_microvolt_per_K": {"300 K": [404, 219, 90, 23], "600 K": [523, 330, 159, 45], "900 K": [381, 391, 209, 66]}, "seebeck_coefficient_with_scattering_by_density_of_states_microvolt_per_K": {"300 K": [326, 141, 36, -2], "600 K": [432, 244, 88, -1], "900 K": [-179, 289, 133, 8]}, "seebeck_coefficient_by_axis_microvolt_per_K": {"a": {"300 K": [419, 235, 103, 22], "600 K": [541, 347, 172, 48], "900 K": [382, 405, 220, 74]}, "b": {"300 K": [396, 207, 76, 22], "600 K": [518, 328, 171, 41], "900 K": [59, 394, 225, 60]}, "c": {"300 K": [395, 209, 79, 24], "600 K": [508, 314, 145, 41], "900 K": [439, 376, 194, 56]}}, "conductivity_over_relaxation_time_1e18_per_ohm_m_s": {"300 K": [0.067, 0.63, 4.5, 25], "600 K": [0.048, 0.47, 4.0, 24], "900 K": [0.049, 0.38, 3.5, 22]}, "conductivity_over_relaxation_time_by_axis_1e18_per_ohm_m_s": {"a": {"300 K": [0.078, 0.74, 6.2, 40], "600 K": [0.064, 0.63, 5.8, 38], "900 K": [0.071, 0.55, 5.2, 36]}, "b": {"300 K": [0.012, 0.11, 0.63, 5.8], "600 K": [0.0078, 0.075, 0.61, 5.2], "900 K": [0.012, 0.064, 0.58, 4.5]}, "c": {"300 K": [0.11, 1.0, 6.5, 30], "600 K": [0.072, 0.7, 5.5, 28], "900 K": [0.064, 0.53, 4.6, 26]}}, "undoped_seebeck_coefficient_microvolt_per_K": {"600 K": -360, "900 K": -262}, "undoped_seebeck_coefficient_with_scattering_by_density_of_states_microvolt_per_K": {"600 K": -610, "900 K": -415}, "undoped_seebeck_coefficient_by_axis_microvolt_per_K": {"a": {"600 K": -384, "900 K": -279}, "b": {"600 K": -616, "900 K": -434}, "c": {"600 K": -190, "900 K": -141}}, "undoped_conductivity_over_relaxation_time_1e18_per_ohm_m_s": {"600 K": 0.0023, "900 K": 0.044}, "undoped_conductivity_over_relaxation_time_by_axis_1e18_per_ohm_m_s": {"a": {"600 K": 0.0032, "900 K": 0.066}, "b": {"600 K": 0.0013, "900 K": 0.024}, "c": {"600 K": 0.0024, "900 K": 0.043}}, "undoped_carriers_of_each_sign_per_cm3": {"600 K": 1.1e+16, "900 K": 2.5e+17}, "fermi_level_below_the_valence_band_top_eV": {"300 K": [-0.06, 0.01, 0.11, 0.39], "600 K": [-0.18, -0.06, 0.08, 0.37], "900 K": [-0.34, -0.16, 0.04, 0.35]}, "conductivity_mass_in_electron_masses": {"300 K": [0.42, 0.45, 0.63, 1.1], "600 K": [0.59, 0.6, 0.71, 1.2], "900 K": [0.73, 0.74, 0.81, 1.3]}, "seebeck_mass_in_electron_masses": {"300 K": [0.5, 0.53, 0.68, 0.75], "600 K": [0.63, 0.64, 0.72, 0.75], "900 K": [0.71, 0.71, 0.74, 0.76]}, "highest_power_factor_over_relaxation_time_1e10_W_per_m_K2_s": {"300 K": 3.8, "600 K": 10, "900 K": 16}, "doping_at_that_power_factor_per_cm3": {"300 K": 5e+19, "600 K": 1e+20, "900 K": 2e+20}, "seebeck_coefficient_at_that_power_factor_microvolt_per_K": {"300 K": 117, "600 K": 140, "900 K": 155}, "gap_of_these_bands_eV": 0.73}, "ground_state": {"method": "r²SCAN+rVV10", "program": "dft", "energy_above_hull_meV_per_atom": 0, "magnetic_order": "none"}, "notes_on_the_results": {"notes": ["The bands are r²SCAN's, corrected by a fit to HSE06's own levels at 36 k-points. Near the edges the fit misses a point that is left out of it by about 2 meV, on average.", "The bands have a gap of 0.73 eV, against a gap of 0.58 eV in r²SCAN with spin–orbit coupling. HSE06 was made self-consistent on a thin k-mesh, which can widen a narrow gap by about 0.05 eV.", "Within 0.3 eV of their top, the valence bands have maxima at Γ (one valley) and at Γ (one valley, 0.19 eV lower).", "The sums count the calculated bands' states within 1.2 eV of the band edges, with BoltzTraP2's limit on the Fermi function's argument (fd._FD_XMAX) set to 60. For the second set, our script finds the mean squared velocity at each energy in bins of 0.005 meV, on up to eight randomly shifted k-meshes.", "BoltzTraP2 interpolated the bands from 371 k-points that symmetry leaves distinct, and misses further points near the edges by about 1 meV. The crystal's lattice planes lie up to 9.8 Å apart, so each k-point near a band edge was put on a line of 12 across the zone, at right angles to those planes. As a check, the sums were repeated with lines of half as many, and with a Fourier series that is smoother from one line to the next, each time with other random shifts. That changes the given tables of Seebeck coefficients and conductivities by 1% or less, with a coefficient's size taken as at least 86 μV/K and at most 500.", "The undoped crystal's own electrons and holes change the coefficient by 10 μV/K or more up to 10¹⁸ per cm³ at 900 K, and the second set's often at heavier doping and lower temperature too. Those values hang on the gap, and on giving electrons and holes the same relaxation time.", "The undoped values hang on the gap, and the coefficient above all on the assumption that electrons and holes have the same relaxation time. At 600 K they hold only for a perfect crystal, since a real one's defects can outnumber so few carriers. At 300 K so few carriers cross the gap that they aren't given."]}, "run_times": {"this_property": ["r²SCAN single point, 2 runs (12 atoms): 15 s (24 k-points) and 41 s (108 k-points) on 4 vCPUs (Intel Xeon).", "r²SCAN single point with band energies, 2 runs (12 atoms, 60 k-points): 53 s (bands at 8 k-points) and 2.5 min (bands at 87 k-points) on 4 vCPUs (Intel Xeon).", "r²SCAN+SOC single point with band energies, 8 runs (12 atoms, 54 k-points): from 19 s (bands at 4 k-points) to 54 s (bands at 51 k-points) on 16 vCPUs (AMD EPYC), summing to 4.4 min.", "Gaussian-process model of a hybrid's correction to the bands, 3 runs: 1 to 2 s each on 4 vCPUs (AMD EPYC), summing to 5 s.", "HSE06+SOC single point with band energies, 2 runs (12 atoms, 8 k-points, light settings): 3.5 min (bands at 12 k-points) and 5.0 min (bands at 18 k-points) on 16 vCPUs (AMD EPYC).", "r²SCAN+SOC single point with band energies, 3 runs (12 atoms, 54 k-points, bands at 75 k-points): 2.9 to 3.0 min each on 16 vCPUs (Intel Xeon), summing to 8.8 min.", "BoltzTraP2, band interpolation and Boltzmann transport, 3 runs (12 atoms, 16 bands): from 16 s (371 irreducible k-points) to 23 s (294 irreducible k-points) on 4 vCPUs (AMD EPYC), summing to 62 s.", "BoltzTraP2, band interpolation and search for valleys (12 atoms, 16 bands, 152 irreducible k-points): 8 s on 4 vCPUs (AMD EPYC).", "Together these used 6.2 vCPU-hours."]}}